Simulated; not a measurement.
{"formula": "Ba8As5H", "space_group": "I-4", "property": "electric field gradients and quadrupole couplings", "method": {"name": "r²SCAN+rVV10", "program": "dft", "known_error": "In our tests on 74 crystals, 83 quadrupole couplings of various elements lay typically 10% from the measured ones, and within 25% four times in five, though small ones can be far off."}, "notes": ["The gradients are for atoms at rest. Vzz is the tensor's principal value of largest size. A coupling is the size of eQVzz/h, for the isotope's tabulated quadrupole moment Q (Stone, IAEA, INDC(NDS)-0833, 2021). A site's number counts its element's sites in the structure's order.", "Our tests had no ²H.", "The remaining notes are on the crystal's structure and ground state.", "The gap in r²SCAN+rVV10 is typically 20 to 30% too narrow, by our tests."], "caution": "Some of these results are doubtful; see the notes after them.", "values": {"sites": {"Ba1": {"Vzz_1e21_V_per_m2": 10.1, "asymmetry": 0.37, "isotope": "137Ba", "quadrupole_coupling_size_MHz": 57.7, "highest_NQR_line_MHz": 29.5}, "Ba2": {"Vzz_1e21_V_per_m2": 11.5, "asymmetry": 0.74, "isotope": "137Ba", "quadrupole_coupling_size_MHz": 65.6, "highest_NQR_line_MHz": 35.7}, "As1": {"Vzz_1e21_V_per_m2": 5.37, "asymmetry": 0.0, "Vzz_axis": "along c", "isotope": "75As", "quadrupole_coupling_size_MHz": 40.4, "highest_NQR_line_MHz": 20.2}, "As2": {"Vzz_1e21_V_per_m2": 4.09, "asymmetry": 0.95, "Vzz_axis": "at 87° to its shortest bond (to Ba)", "isotope": "75As", "quadrupole_coupling_size_MHz": 30.8, "highest_NQR_line_MHz": 17.5}, "H": {"Vzz_1e21_V_per_m2": -0.036, "asymmetry": 0.0, "isotope": "2H", "quadrupole_coupling_size_MHz": 0.0025, "highest_NQR_line_MHz": 0.0018}}}, "structure": {"cell": {"a": 9.857, "c": 9.902}, "sites": [["Ba", "8g", 0.0698, 0.3143, 0.9339], ["Ba", "8g", 0.072, 0.1788, 0.3049], ["As", "2a", 0, 0, 0], ["As", "8g", 0.1278, 0.2469, 0.6224], ["H", "2c", 0, 0.5, 0.25]], "relaxed_in": "r²SCAN+rVV10", "starting_structure": "a calculated one from the Alexandria database"}, "ground_state": {"method": "r²SCAN+rVV10", "program": "dft", "energy_above_hull_meV_per_atom": 18, "magnetic_order": "none"}, "notes_on_the_results": {"notes": ["By Löwdin's projections, As1's p orbital along the axis of Vzz holds 1.30 electrons, and the two across it 1.35 each on average; As2's p orbital along the axis of Vzz holds 1.33 electrons, and the two across it 1.34 each on average. These counts move charge from anions to cations, so they compare only between sites with like neighbours, and to about 0.03 electron. In our tests an imbalance of under 0.2 electron followed the gradient poorly.", "Where the asymmetry is near 1, Vzz's sign and axis say little."]}, "run_times": {"this_property": ["r²SCAN+rVV10 single point with electric field gradients (14 atoms, 96 k-points): 20 s on 16 vCPUs (Intel Xeon).", "r²SCAN+rVV10 single point (14 atoms, 96 k-points): 13 s on 16 vCPUs (Intel Xeon).", "Together these used 8.8 vCPU-minutes."]}}